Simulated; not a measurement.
{"formula": "CrFe2AlB4", "space_group": "Pmmm", "property": "relaxed structure and formation energy", "method": {"name": "r²SCAN", "program": "dft", "known_error": "On magnetic metals in our tests, it missed measured formation enthalpies by 0.08 eV per atom and volumes by 2% on average. Its competing phases and elements may have used any of our builds. Put on one zero, their energies agreed within 0.13 meV per atom in nine of ten, but about one magnetic run in fifty ended in another state."}, "notes": ["A learned potential took the relaxation's first steps, and DFT finished it. No distortion of lower symmetry was looked for, except any that an order of spins or orbitals brings, so the crystal may be unstable against one.", "The hull is built from a list of measured and predicted phases of these elements, in the same method. Most of those were relaxed by a learned potential and then loosely by DFT, which in a few left the potential's cell as it was.", "In our tests the cohesive energies of 22 transition metals missed by 0.4 eV per atom on average, and a compound carries its elements' errors in proportion.", "The states at the Fermi level are averaged over about 0.1 eV.", "A label such as B1 counts that element's sites, in the structure's order.", "Our list of phases has no other structure of this formula, so none was compared.", "r²SCAN puts the magnetic metals Cr, Fe and Co too low in energy beside many of their compounds, so one that has been made can seem unstable, most of all where that element is among its competing phases. In our tests, the formation energies of CoSb, Co₂P, Zr₂Co, HfCo₂, FeGe, FeSi and Cr₃Si lay about 0.1 to 0.2 eV per atom above measured ones, but those of Pt's alloys with Cr or Fe (CrPt₃, FePt, FePt₃ and Fe₃Pt) lay about as far below.", "r²SCAN can give a metal moments that are too large, or that the real one lacks, and can choose the wrong order."], "caution": "Some of these results are doubtful; see the notes after them.", "structure": {"cell": {"a": 2.895, "b": 2.923, "c": 8.064}, "sites": [["Cr", "1a", 0, 0, 0], ["Fe", "2r", 0, 0.5, 0.3015], ["Al", "1d", 0.5, 0, 0.5], ["B", "2s", 0.5, 0, 0.2215], ["B", "2t", 0.5, 0.5, 0.1079]], "relaxed_in": "r²SCAN", "before_relaxation": {"source": "a calculated one, made by putting other elements into a structure from the Materials Project or the Crystallography Open Database and relaxing it with the learned potential PET-OMat", "space_group": "Pmmm", "cell": {"a": 2.848, "b": 2.949, "c": 8.089}, "sites": [["Cr", "1a", 0, 0, 0], ["Fe", "2r", 0, 0.5, 0.296], ["Al", "1d", 0.5, 0, 0.5], ["B", "2s", 0.5, 0, 0.2222], ["B", "2t", 0.5, 0.5, 0.1078]]}}, "values": {"formation_energy_eV_per_atom": -0.303, "energy_above_hull_meV_per_atom": 27, "cohesive_energy_eV_per_atom": 5.45, "band_gap_eV": 0.0, "states_at_fermi_level_per_eV_per_atom": 0.32, "unenhanced_sommerfeld_coefficient_mJ_per_K2_per_mol_of_atoms": 0.75, "density_g_per_cm3": 5.69, "volume_Å3_per_atom": 8.53, "magnetic_order": "antiferromagnetic", "kind_of_order_is_decided_in_this_method": false, "net_moment_μB_per_formula_unit": 0.0, "dimensions_of_bonding": 3, "is_polar": false, "nearest_neighbours_Å": {"B–B": 1.73, "Fe–B": 2.13, "Cr–B": 2.23, "Al–B": 2.25}, "neighbours": {"Cr": "12 B (8 at 2.23 and 4 at 2.30 Å), 4 Fe at 2.84 Å and 4 Cr (2 at 2.89 and 2 at 2.92 Å)", "Fe": "6 B (2 at 2.13 and 4 at 2.16 Å), 4 Al at 2.61 Å, 2 Cr at 2.84 Å and 4 Fe (2 at 2.89 and 2 at 2.92 Å)", "Al": "2 B at 2.25 Å (180° apart), 8 Fe at 2.61 Å and 4 Al (2 at 2.89 and 2 at 2.92 Å)", "B1": "2 B at 1.73 Å (116° apart), 4 Fe at 2.16 Å, 1 Al at 2.25 Å and 2 Cr at 2.30 Å", "B2": "3 B (2 at 1.73 and 1 at 1.74 Å), 2 Fe at 2.13 Å and 4 Cr at 2.23 Å"}, "lowest_mixture_of_other_formulas": [{"formula": "Fe2AlB2", "space_group": "Pbam", "share_of_atoms": 0.625, "formation_energy_eV_per_atom": -0.319, "structure_is_from": "our own calculations"}, {"formula": "CrB2", "space_group": "P6/mmm", "share_of_atoms": 0.375, "formation_energy_eV_per_atom": -0.351, "structure_is_from": "the Materials Project"}], "energy_above_that_mixture_meV_per_atom": 27}, "notes_on_the_results": {"notes": ["The formation energy is relative to antiferromagnetic bcc Cr, ferromagnetic bcc Fe, fcc Al and α-rhombohedral B.", "The magnetic order is undecided, since the lowest states are too close to rank with confidence.", "In its magnetic order, a distortion shifts atoms by up to 0.04 Å, which is averaged out in the structure that is given."]}, "run_times": {"relaxation_and_ground_state": ["The learned potential PET-OMat, first guess at the structure, which DFT may not use (8 atoms): 7 s on 4 vCPUs (Intel Xeon).", "r²SCAN single point, 12 runs (8 atoms): from 9 s (704 k-points, light settings) to 14 s (640 k-points, spin-polarised, light settings) on 4 vCPUs (AMD EPYC), summing to 2.4 min.", "r²SCAN single point, 24 runs (spin-polarised): from 6 s (16 atoms, 384 k-points, light settings) to 27 s (16 atoms, 336 k-points, light settings) on 16 vCPUs (AMD EPYC), summing to 4.9 min.", "r²SCAN relaxation, 7 runs (spin-polarised): from 6 s (8 atoms, 616 k-points, 7 steps) to 32 s (32 atoms, 168 k-points, 7 steps) on 16 vCPUs (AMD EPYC), summing to 2.2 min.", "r²SCAN single point with band energies (32 atoms, 360 k-points, bands at 174 k-points, spin-polarised): 69 s on 16 vCPUs (AMD EPYC).", "Together these used 2.4 vCPU-hours."]}}